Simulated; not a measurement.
{"formula": "ZnCo2O4", "space_group": "Fd-3m", "property": "relaxed structure and ground state", "method": {"name": "B3LYP", "program": "dft", "in_general": "The crystal is relaxed with density functional theory in a plane-wave PAW code, using B3LYP, a hybrid functional that was fitted to molecules, with a fifth of exact exchange, with spin. DFT starts from a learned potential's guess (PET-MAD or PET-OMat) where that lies near the starting structure, and from the starting structure too where the guess goes far. A few collinear magnetic orders are tried wherever a moment survives, and the relaxation keeps the starting symmetry unless such an order lowers it. All this is at 0 K, for perfectly ordered crystals, without zero-point energy, spin–orbit coupling, a Hubbard U or long-range dispersion forces. Here r²SCAN relaxes each crystal first and searches its magnetic orders. B3LYP then relaxes it again on a coarser k-mesh, and its energy is corrected to the usual mesh by the change that r²SCAN shows between the two. In HSE06, where we tested it, that leaves an error of about 2 meV per atom in an insulator, and up to 20 in a metal. Where both functionals give a crystal no moments and a gap of over 0.15 eV, and r²SCAN shows that the coarser mesh displaces its structure, that is corrected in the same way.", "caveats": ["The hcp Co that was compared keeps the crystal's symmetry. In our tests in HSE06, a state of its d orbitals with lower symmetry lay up to 0.11 eV per atom below that, though still above fcc Co.", "If this gap lies between the filled and the empty d levels of Co, a hybrid may overstate it, since in pyrite HSE06 sets such levels over 1 eV farther apart than GW does (Zhang and Jiang, 2021, Front. Chem. 9, 747972)."]}, "notes": ["The hcp Co that was compared keeps the crystal's symmetry. In our tests in HSE06, a state of its d orbitals with lower symmetry lay up to 0.11 eV per atom below that, though still above fcc Co."], "values": {"volume_Å3_per_atom": 9.62, "density_g_per_cm3": 6.1, "formation_energy_eV_per_atom": -1.586, "band_gap_eV": 4.08, "least_direct_gap_eV": 4.12, "magnetic_order": "none"}, "structure": {"origin_choice": 2, "cell": {"a": 8.137}, "sites": [["Zn", "8a", 0.125, 0.125, 0.125], ["Co", "16d", 0.5, 0.5, 0.5], ["O", "32e", 0.2645, 0.2645, 0.2645]], "relaxed_in": "B3LYP", "starting_structure": "a calculated one from the Materials Project", "before_relaxation": {"space_group": "Fd-3m", "origin_choice": 2, "cell": {"a": 8.067}, "sites": [["Zn", "8a", 0.125, 0.125, 0.125], ["Co", "16d", 0.5, 0.5, 0.5], ["O", "32e", 0.2641, 0.2641, 0.2641]]}}, "notes_on_the_results": {"notes": ["Relaxed ZnCo₂O₄: space group Fd-3m, 14 atoms in the primitive cell, 9.62 Å³ per atom, 6.10 g/cm³", "Neighbours: Zn has 4 O at 1.97 Å [ZnO₄ tetrahedron]. Co has 6 O at 1.92 Å [CoO₆ octahedron, angles 83 to 97°]. O has 3 Co at 1.92 Å and 1 Zn at 1.97 Å. The shortest Co–Co distance is 2.88 Å, Zn–Co 3.37 Å and Zn–Zn 3.52 Å.", "Formation energy: −1.586 eV per atom, from hcp Zn (space group P6_3/mmc), ferromagnetic fcc Co (space group Fm-3m; B3LYP puts this form 191 meV per atom lower than hcp Co) and O₂ molecules.", "Magnetism: no moments. No lower state with moments came from a search in r²SCAN, or from a start with high spins in B3LYP.", "r²SCAN had relaxed the crystal to 9.35 Å³ per atom.", "Band gap (B3LYP): 4.08 eV, indirect, from a point near k = (1, 0.14, 0.14) to a point near k = (0.9, 0, 0). At their nearest, the two edges' k-points lie 0.17 Å⁻¹ apart. The least direct gap is 4.12 eV, at a point near k = (0.9, 0, 0). If this gap lies between the filled and the empty d levels of Co, a hybrid may overstate it, since in pyrite HSE06 sets such levels over 1 eV farther apart than GW does (Zhang and Jiang, 2021, Front. Chem. 9, 747972). On this structure r²SCAN's gap is 1.60 eV, and direct. Here k is in the reciprocal axes of the conventional cell."]}, "run_times": {"this_calculation": ["r²SCAN single point, 10 runs: from 3 s (14 atoms, 4×4×4 k-mesh, light settings) to 24 s (28 atoms, 64 k-points, spin-polarised, light settings) on 4 vCPUs (AMD EPYC), summing to 1.7 min.", "r²SCAN relaxation (14 atoms, 4×4×4 k-mesh, 4 steps): 5 s on 4 vCPUs (AMD EPYC).", "B3LYP single point, 2 runs (14 atoms, 4×4×4 k-mesh): 28 s and 52 s (spin-polarised) on 16 vCPUs (Intel Xeon).", "PBEsol+U single point (14 atoms, 3×3×3 k-mesh, spin-polarised): 2 s on 4 vCPUs (AMD EPYC).", "PBEsol+U search for the lowest filling of the orbitals (14 atoms, 3×3×3 k-mesh, spin-polarised, light settings): 72 s on 4 vCPUs (Intel Xeon).", "PBEsol+U single point, 3 runs (14 atoms, 3×3×3 k-mesh, spin-polarised): 3 to 7 s each on 4 vCPUs, summing to 14 s.", "B3LYP single point (14 atoms, 4×4×4 k-mesh, spin-polarised): 1.8 min on 16 vCPUs (Intel Xeon).", "B3LYP relaxation (14 atoms, 4×4×4 k-mesh, 6 steps): 79 s on 16 vCPUs (Intel Xeon).", "r²SCAN single point with band energies, 3 runs (14 atoms, 4×4×4 k-mesh): from 3 s (bands at 6 k-points) to 5 s (bands at 34 k-points) on 4 vCPUs (AMD EPYC), summing to 12 s.", "B3LYP single point with band energies, 2 runs (14 atoms, 4×4×4 k-mesh): 30 s (bands at 2 k-points) and 32 s (bands at 1 k-point) on 16 vCPUs (Intel Xeon).", "Together these used 1.7 vCPU-hours."]}}